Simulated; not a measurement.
{"formula": "Mg3TiAu4", "space_group": "Pmmm", "property": "altermagnetism and spin splitting", "method": {"name": "r²SCAN", "program": "dft", "known_error": "Its classing of a given order agreed with a second analysis for all 137 antiferromagnets in our tests, so it is as sure as the calculated order and structure."}, "notes": ["These values belong to the calculated collinear order, which may well not be the real one, and another order would have others.", "The values leave out spin–orbit coupling.", "The remaining notes are on the crystal's structure and ground state.", "r²SCAN can give a metal moments that are too large, or that the real one lacks, and can choose the wrong order."], "caution": "The crystal's structure or ground state is in some doubt; see the notes after the results.", "structure": {"cell": {"a": 3.175, "b": 6.398, "c": 13.683}, "sites": [["Mg", "2m", 0, 0.2435, 0], ["Mg", "4u", 0, 0.2594, 0.2497], ["Ti", "2n", 0, 0.2263, 0.5], ["Au", "2s", 0.5, 0, 0.1282], ["Au", "2s", 0.5, 0, 0.3676], ["Au", "2t", 0.5, 0.5, 0.1194], ["Au", "2t", 0.5, 0.5, 0.386]], "relaxed_in": "r²SCAN", "starting_structure": "a calculated one from the Alexandria database"}, "values": {"is_altermagnet": false, "largest_spin_moment_within_a_sphere_μB": 0.81}, "ground_state": {"method": "r²SCAN", "program": "dft", "energy_above_hull_meV_per_atom": 15, "magnetic_order": "antiferromagnetic", "kind_of_order_is_decided_in_this_method": false}, "notes_on_the_results": {"notes": ["In the calculated order, spins are parallel out to 3.17 Å, and opposed in all of the Ti–Ti pairs at 3.50 Å and in none at 4.30 Å. The real crystal's pattern can be another.", "It isn't an altermagnet, since a translation takes one spin's atoms to the other's, which makes the two spins' bands the same at every k-point. None of the orders that were searched is one.", "The remaining notes are on the crystal's structure and ground state.", "The crystal's relaxation began in space group P4/mmm with 8 atoms in the primitive cell, and didn't keep that symmetry.", "The magnetic order is undecided, since the lowest states are too close to rank with confidence.", "Against the structure on which the magnetic orders were first compared, the lowest one's relaxation shifts atoms by up to 0.15 Å."]}}